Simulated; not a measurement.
{"step": "Al(acac)I* → AlI* + acac*", "abbreviations": {"acac": "acetylacetonate, C5H7O2"}, "face": "θ-CuAl₂(001)", "about": "Part of a network of reactions for the thermal atomic layer deposition of CuAl2 on itself. The slab was cut from the crystal at rev-vdW-DF2's lattice (a = 6.044, c = 4.870 Å), and is 7.1 Å thick, with its lowest 55% of atoms held and Al outermost. In rev-vdW-DF2 it had the lowest surface energy of 29 endings of 9 low-index faces that aren't polar, each in its smallest cell, at chemical potentials midway between those of the film's equilibria with its two neighbouring solids. In rev-vdW-DF2's tests of this slab with Cl, CO and an adatom, a finer k-mesh than the energies' moved an energy of adsorption by up to 0.07 eV (5.8%), a wider cell (where the site was the same) by 0.02 eV (1.8%), and more held layers by 0.10 eV (8.0%), where the percentages are of those energies' mean size. The film is taken to be this form of the crystal, though it may grow in another, or be amorphous.", "method": "Plane-wave PAW DFT in our DFT code. rev-vdW-DF2 made the structures and vibrations, from starts that learned potentials proposed, and r²SCAN+rVV10, optB88-vdW and RPBE are single points on those structures. optB88-vdW is close kin to rev-vdW-DF2, so their agreement shows little, and RPBE has no dispersion, so it binds large fragments too weakly. A star marks what is adsorbed. Each fragment is alone in its cell on a clean face, where a film that grows is crowded and rough. Energies are electronic, with no zero-point energy unless they say so. The slab is Al64Cu24, with its lowest 48 atoms held, in a cell of 1.46 nm² by 25 Å, with a dipole correction. Its k-mesh is 3×3 for structures and 3×3 for energies, which are extrapolated from a Gaussian smearing of 0.2 eV. Each energy had a search for lower electronic states. rev-vdW-DF2's also tested for a magnet, and the other methods have spin only where it found one. Wavenumbers are with the slab held still, so by the reduced mass the stretch of a bond to one of its atoms is too low, by up to about half where that atom is much the lighter. Reactants and products are each at their lowest found, and apart, from runs that aren't among those timed here. Atoms count as bonded within 1.22 times the sum of their covalent radii plus 0.1 Å, and hollows of different stacking aren't told apart.", "search": "The learned potential PET-MAD began 32 scans, and refined the lowest, which it also tried at 24 other places. Another learned potential climbed from 32 copies of the lowest tops. DFT tried 4 of the lowest paths, and a lower one may exist. Moves between sites and conformers are taken to be faster than the step. One calculator jumped between all these structures, which is the likely cause of any warning on its trajectory's energy.", "known_errors": ["Against 15 barriers of small molecules on Ru, Rh, Ir and NiAl, derived from measurements (three are those of functionals that match molecular beams, one of them RPBE), the mean absolute error was 0.41 eV (46% of the mean size) in rev-vdW-DF2, 0.50 (55%) in r²SCAN+rVV10, 0.35 (39%) in optB88-vdW and 0.16 (18%) in RPBE. On average rev-vdW-DF2 put the 7 from the gas 0.56 eV (77%) too low, the 5 splittings on the surface 0.29 eV (31%) too low and the 3 recombinations 0.28 eV (22%) too high. In rev-vdW-DF2, 29 differences between them of over 0.2 eV (0.87 on average) were 58% off, and 86% had the right sign. So rev-vdW-DF2 missed our pass mark (0.2 eV and 25%, with differences under 50% off and 85% right in sign). RPBE met it. Trends between faces are barely tested. No measured case had a halogen, a precursor or a large ligand, or was on Mo or a silicide.", "In all 26 whole reactions that were checked against tabulated enthalpies (of metal halides, carbonyls and RuO₄), all four methods put the way from the gaseous precursor to the film too far uphill, by a mean 1.6 to 1.9 eV a molecule (47% to 57% of the mean size). Their spread doesn't show this error, and how it's shared among the steps is unknown.", "A random 162 steps were searched again on PET-MAD alone, about three times as hard and from another seed. In rev-vdW-DF2 its top was over 0.1 eV lower (about 14% of a typical barrier) in 24, and that much higher in 11. Only 10 of the lower ones were converged saddles that lead to the products, and those were at most 0.5 eV lower.", "As a test of the program alone, VASP made r²SCAN+rVV10 single points on the same structures for 1099 steps of smaller fragments without spin. Its barriers differed from our DFT code's by a mean 0.004 eV (0.6% of their mean size), and by at most 0.03."], "outcome": "The top is a saddle that was converged on DFT's forces, with a negative curvature along its mode. DFT relaxations from its two sides gave the structures before and after it. Those could stop at 0.05 eV/Å, so either may be a shelf and no true minimum.", "top_above_the_reactants_eV": {"rev-vdW-DF2": 1.05, "r²SCAN+rVV10": 1.24, "optB88-vdW": 1.08, "RPBE": 1.05, "range": "0.19 eV, 17% of their mean size (0.19 eV without RPBE)"}, "reaction_energy_eV": {"rev-vdW-DF2": 0.42, "r²SCAN+rVV10": 0.54, "optB88-vdW": 0.51, "RPBE": 0.4, "range": "0.14 eV, 30% of their mean size (0.12 eV without RPBE)", "signs": "agree"}, "rates": {"about": "By transition-state theory, at kT/h over the highest in free energy of the top and the two sides, with no tunnelling, diffusion or count of equivalent paths. Where two fragments meet, a constant is per site, and is to be multiplied by both coverages. The adsorbate's atoms vibrate harmonically on a rigid slab, with imaginary modes and those under 50 cm⁻¹ raised to that, which understates the entropy of what is loosely bound.", "°C": [200, 300, 400], "forward": {"rev-vdW-DF2_zero_point_change_to_the_top_eV": -0.04, "rev-vdW-DF2_prefactor_over_the_top_at_300_°C_per_s": "5.9e+12", "log10_rate_constant_per_s": {"rev-vdW-DF2": [1.9, 3.9, 5.2], "r²SCAN+rVV10": [0.0, 2.2, 3.8], "optB88-vdW": [1.6, 3.6, 5.0], "RPBE": [1.9, 3.8, 5.2], "range": [1.9, 1.7, 1.4], "range_without_RPBE": [1.9, 1.7, 1.4]}}, "backward": {"rev-vdW-DF2_zero_point_change_to_the_top_eV": 0.0, "rev-vdW-DF2_prefactor_over_the_top_at_300_°C_per_s": "1.7e+12", "log10_rate_constant_per_s": {"rev-vdW-DF2": [5.5, 6.7, 7.5], "r²SCAN+rVV10": [4.9, 6.1, 7.1], "optB88-vdW": [6.2, 7.3, 8.0], "RPBE": [5.3, 6.5, 7.4], "range": [1.3, 1.2, 0.9], "range_without_RPBE": [1.3, 1.2, 0.9]}}}, "in_rev-vdW-DF2": {"apart": {"Al(acac)I*": "Al to 3 Al; O to 1 Al (×2); C to 1 Al", "AlI*": "Al to 4 Al and 1 Cu; I to 1 Al", "acac*": "C to 1 Al (×2); O to 2 Al; O to 1 Al"}, "along_the_path": {"before": {"eV_against_the_top_on_the_structures_mesh": -0.37, "parting_Al1–O7_Å": 1.88, "bonded": "Al to 4 Al and 1 Cu; O to 1 Al; C to 1 Al; O to 2 Al"}, "top": {"eV_against_the_top_on_the_structures_mesh": 0.0, "parting_Al1–O7_Å": 2.7, "bonded": "Al to 2 Al; O to 2 Al (×2); C to 1 Al"}, "after": {"eV_against_the_top_on_the_structures_mesh": -0.43, "parting_Al1–O7_Å": 4.16, "bonded": "Al to 3 Al; O to 2 Al (×2); C to 1 Al"}}, "at_the_top": {"bonds_to_the_slab_Å": {"Al1–Al(s)": [2.55, 2.56], "O7–Al(s)": [1.93, 2.04], "C10–Al(s)": [2.06], "O15–Al(s)": [1.89, 1.92]}, "own_bonds_Å": {"C2–C6": 1.49, "C6–O7": 1.41, "C6–C8": 1.34, "C8–C10": 1.48, "C10–C11": 1.52, "C10–O15": 1.51, "Al1–I16": 2.56}, "bader_charge_e": "not given, as its basins were doubtful", "work_function_eV": {"clean": 4.06, "with_it": 4.23}, "largest_move_of_a_slab_atom_Å": 0.97, "wavenumbers_cm-1": "73i 16 27 74 111 129 157 159 170 208 223 227 236 251 284 329 348 403 449 497 532 571 665 677 799 849 923 990 1010 1020 1055 1138 1183 1283 1349 1365 1406 1420 1422 1425 1671 2897 2902 2957 2978 3000 3034 3073", "structure_Å": "Al1 0.00 0.00 1.89; C2 -2.58 2.17 3.51; H3 -2.10 1.24 3.85; H4 -2.95 2.72 4.39; H5 -3.46 1.87 2.90; C6 -1.67 3.03 2.72; O7 -1.14 2.43 1.56; C8 -1.39 4.32 2.96; H9 -1.83 4.76 3.86; C10 -0.68 5.25 2.06; C11 -0.16 6.45 2.82; H12 -0.98 6.95 3.35; H13 0.30 7.20 2.16; H14 0.60 6.14 3.57; O15 0.51 4.61 1.37; I16 0.68 0.35 4.34; Al(s) 1.84 0.02 0.10; Al(s) -1.73 -0.94 0.27; Al(s) 0.38 3.04 0.33; Al(s) -2.38 1.96 0.15; Al(s) -1.85 5.64 0.41; Al(s) 1.47 5.80 0.21"}}, "doubts": ["Some of these results are doubtful; see the notes after them."], "notes_on_the_results": {"doubts": ["Al(acac)I* moves an atom of the slab by 0.79 Å, so it doesn't simply lie on the face as that was cut.", "acac* moves an atom of the slab by 0.8 Å, so it doesn't simply lie on the face as that was cut.", "The top moves an atom of the slab by 0.97 Å, so it doesn't simply lie on the face as that was cut."]}, "run_times": ["a search for a fragment's poses with the learned potential PET-MAD (104 atoms): 1,103 s on 16 vCPUs (AMD EPYC).", "a search for a step's saddles with the learned potential PET-MAD (104 atoms): 2,332 s on 16 vCPUs (AMD EPYC).", "rev-vdW-DF2 search for a saddle and its ends in our DFT code, with the learned potential PET-MAD choosing the steps, 2 runs (104 atoms): 1,600 to 2,613 s each on 16 vCPUs (AMD EPYC).", "rev-vdW-DF2 relaxation of a slab in our DFT code (88 atoms): 45 s on 16 vCPUs (AMD EPYC).", "rev-vdW-DF2 single point on a slab in our DFT code, with a search for lower electronic states, 3 runs (88 to 104 atoms): 29 to 352 s each on 16 vCPUs (AMD EPYC).", "r²SCAN+rVV10 single point on a slab in our DFT code, with a search for lower electronic states, 2 runs (88 to 104 atoms): 112 to 216 s each on 16 vCPUs (AMD EPYC).", "optB88-vdW single point on a slab in our DFT code, with a search for lower electronic states, 2 runs (88 to 104 atoms): 32 to 81 s each on 16 vCPUs (AMD EPYC).", "RPBE single point on a slab in our DFT code, with a search for lower electronic states, 2 runs (88 to 104 atoms): 34 to 66 s each on 16 vCPUs (AMD EPYC).", "searches for saddles and their ends with a learned potential, and not DFT (104 atoms): 19 s on one shared H100.", "rev-vdW-DF2 force constants of an adsorbate by finite differences in our DFT code, 3 runs (104 atoms): 1,017 to 1,403 s each on 16 vCPUs (AMD EPYC)."]}